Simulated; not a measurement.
{"formula": "LaSe2", "space_group": "P2_1/c", "property": "point defect", "of": {"defect": "P on Se's site", "site": ["Se", "4e", 0.4978, 0.6762, 0.384]}, "method": {"name": "DD-RSH-CAM supercell at one k-point, with the atoms held where r²SCAN+rVV10 left them after a search in PBEsol, and corrected for its size", "program": "VASP 6.6.1, with our DFT code for the band gap and the permittivities, and pydefect 0.10.1 for the correction", "known_error": "Four deep acceptors' levels were 0.4 to 1.2 eV deeper than measured."}, "notes": ["Only the nearest neighbours are listed, so longer bonds may be left out.", "A shallow level's depth isn't the hybrid's own, since the model takes its mass and permittivity from the study in r²SCAN."], "caution": "Some of these results are doubtful; see the notes after them.", "values": {"host_band_gap_eV": 0.58, "stable_charges": [0, -1], "transition_levels": [{"charges": "0/-1", "above_valence_band_eV": 0.0, "below_conduction_band_eV": 0.58, "kind": "shallow acceptor"}]}, "structure": {"cell": {"a": 8.585, "b": 4.262, "c": 8.516, "beta": 90.16}, "sites": [["La", "4e", 0.2236, 0.2211, 0.3727], ["Se", "4e", 0.1344, 0.7418, 0.1253], ["Se", "4e", 0.4978, 0.6762, 0.384]], "relaxed_in": "r²SCAN+rVV10", "starting_structure": "a calculated one from the Materials Project"}, "ground_state": {"method": "r²SCAN+rVV10", "program": "our DFT code", "energy_above_hull_meV_per_atom": 0, "magnetic_order": "none"}, "notes_on_the_results": {"notes": ["Charges from +1 to −1 were calculated, in a supercell of 48 atoms whose images lie 12.0 Å apart. There, at one mean-value k-point, away from Γ, VASP relaxed nine defect structures with PBEsol, and then, with r²SCAN+rVV10, the best at each charge that the defect held. A relaxation stops, often at its first step in the second functional, once it is predicted to gain under 4 meV more in the first or 8 meV in the second, and that gain is counted. One that runs out of steps may have up to 50 meV left. The size correction (after Kumagai and Oba) uses a static permittivity of 17 to 41 by axis. Of two sites it is on the one that is lowest at a charge of −1, by 1.55 eV in PBEsol. Its other charges were started only there, and on another site its levels may differ.", "VASP then ran DD-RSH-CAM on two of the defect's structures and on the perfect cell, with the atoms held. Those are the states that were stable in r²SCAN or might become so, and the hybrid hasn't tested any other charge. The valence-band top is the perfect cell's highest level, moved by r²SCAN's step from its k-point to the true top, and the gap of 0.6 eV is DD-RSH-CAM's by our DFT code. DD-RSH-CAM's share of exact exchange falls from 100% at short range to 9% at long range, which is the inverse of the crystal's electronic permittivity, and is half way between at 0.4 Å.", "As the Fermi level rises through the gap, the defect's charge goes from 0 to −1. (0/−1) is shallow: no deeper state of its hole was found, and a hydrogen-like model with a calculated band mass of 0.32 free-electron masses binds it by under 0.01 eV. No positive state was found to be stable in the gap.", "Counting from the valence-band top, the study from r²SCAN+rVV10's energies, in HSE06's gap of 0.7 eV, has (0/−1) shallow, under 0.01 eV from the valence-band top by a hydrogen-like model.", "At a charge of −1, it has 2 Se at 2.35 to 2.42 Å, where Se had 1 Se at 2.48 Å.", "In DD-RSH-CAM some of the charge is in a band at a charge of 0, so that state is left out.", "Much of the conduction-band bottom lies on La, whose 4f levels r²SCAN+rVV10 misplaces, so the defect's levels are less sure than usual.", "These further numbers aren't settled. A state at a charge of 0 isn't counted, since some of the charge is in a band. If it is counted, then by DD-RSH-CAM's own states, at 0 and −1, (0/−1) lies 0.04 eV inside the valence band. The energy of so spread a hole depends on the cell. At its one k-point, the perfect crystal's highest filled level lies 0.39 eV below the valence-band top, and the hole gains up to 0.16 eV by exchange with itself.", "The remaining notes are on the crystal's structure and ground state.", "In r²SCAN+rVV10, a gap as narrow as this crystal's is often half the real one, or less."]}, "run_times": {"this_property": ["Our DFT code, r²SCAN DFPT permittivity and Born charges with their ground state (12 atoms, 72 k-points, 270-point k-mesh for the density and further k-points of its own for the field's response): 2.6 min on 16 vCPUs (AMD EPYC).", "Our DFT code, RPA@r²SCAN dielectric matrix at one q-point with its ground state (12 atoms, 2 k-points, 1,300 empty bands, 150 eV screening cutoff): 32 s on 16 vCPUs (AMD EPYC).", "Our DFT code, DD-RSH-CAM single point (12 atoms, 72 k-points): 4.7 min on 16 vCPUs (AMD EPYC).", "Our DFT code, DD-RSH-CAM's screened stand-in single point with band energies (12 atoms, 72 k-points, bands at 2 k-points): 6.8 min on 16 vCPUs (AMD EPYC).", "Our DFT code, r²SCAN single point, 2 runs (12 atoms): 10 s (36 k-points) and 18 s (108 k-points) on 4 vCPUs (AMD EPYC).", "Our DFT code, r²SCAN single point with band energies (12 atoms, 72 k-points, bands at 147 k-points): 20 s on 16 vCPUs (AMD EPYC).", "Our DFT code, r²SCAN single point with band energies, 3 runs (12 atoms, 72 k-points): from 13 s (bands at 4 k-points) to 19 s (bands at 31 k-points) on 4 vCPUs (AMD EPYC), summing to 49 s.", "Our DFT code, HSE06 single point with band energies (12 atoms, 72 k-points, bands at 2 k-points): 6.6 min on 16 vCPUs (AMD EPYC).", "Our DFT code, r²SCAN DFPT Γ-point phonons, permittivity and Born charges with their ground state (12 atoms, 72 k-points, 270-point k-mesh for the density and further k-points of its own for the field's response): 4.4 min on 16 vCPUs (AMD EPYC).", "pydefect, finite-size charge corrections, 17 runs: 2 to 3 s each on 4 vCPUs, summing to 36 s.", "Its runs, timed or not, include those on the perfect crystal, and the semilocal search for the defect's structures."]}}